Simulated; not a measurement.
{"material": "amorphous Hf₆₄Si₂₀Zr₁₆ oxynitride with 12% N", "family": "amorphous high-κ oxides", "design": {"base": "Hf", "second": "Zr", "second_percent": 16, "third": "Si", "third_percent": 20, "fourth": null, "fourth_percent": 0, "nitrogen": 12}, "nominal_atomic_percent": {"Hf": 22.17, "N": 7.84, "O": 57.52, "Si": 6.93, "Zr": 5.54}, "method": "One cell of this glass, which learned potentials quenched from the melt and DFT then relaxed. One cell's values scatter about the glass's. Springs kept the hot anions from pairing. So fast a quench leaves more disorder than a real glass has, and the composition may really crystallise or unmix. VASP then calculated the cells in r²SCAN+rVV10 at one k-point, without spin. A cell counts as relaxed if no force is over 0.15 eV/Å. A learned potential proposes how the ions follow a strain or a field, and directions in which it slides are pinned. That can leave one cell's modulus a fifth too high. The moduli are Voigt's averages, an upper bound. Neighbours are counted within 1.32 times the cation's usual distance to its three nearest anions, and their means are over the cations. The mean bond length averages each kind of bond's median. The formation energy is from the elements' crystals and molecules, whose runs had their own cutoff and k-meshes, with no correction. The electrons' responses are plain r²SCAN's. The spectrum is of independent electrons on a finer mesh, with the empty bands raised by HSE06's shift. Tauc's line is fitted where α is 30,000 to 200,000 per cm, and no gap is given where it ends well below the cells' lowest transitions. The index is at 633 nm, from ε∞ in a finite field, with that spectrum's dispersion.", "check_against_measurements": {"summary": "Against measurements on dense films and bulk glasses of oxides and oxynitrides, this method's mean error, and its root-mean-square error in a change, were: density 1% low and 5% (45 cases); Young's modulus 18% low and 21% (29 cases); index 1% high and 3% (34 cases); dielectric constant κ 3% low and 37% (76 cases); Tauc gap 13% low and 23% (31 cases, and 1 with no value). Over amorphous materials of all sorts, they were 1% high and 2% for 50 bond lengths, and 1% high and 13% for 53 coordination numbers. No formation energy or thermal conductivity was compared.", "properties": {"density": {"bar": "met", "least_change_taken_as_resolved": "12%"}, "Young's modulus": {"bar": "missed, with an error in a change of 21% (23% among films), against a bar of 11% and 64% for predicting no change", "least_change_taken_as_resolved": "26%"}, "refractive index": {"bar": "missed, with an error in a change of 4.1% among films, against a bar of 3.5% and 19% for predicting no change", "least_change_taken_as_resolved": "7%"}, "dielectric constant κ": {"bar": "missed, with an error in a change of 37% (45% among films), against a bar of 15% and 90% for predicting no change", "least_change_taken_as_resolved": "57%"}, "Tauc gap": {"bar": "missed, with an error in a change of 23%, against a bar of 9% and 39% for predicting no change", "least_change_taken_as_resolved": "26%"}, "mean bond length": {"bar": "missed, with an error in a change of 2.7% among films, against a bar of 2% and 22% for predicting no change", "least_change_taken_as_resolved": "4%"}, "mean coordination number": {"bar": "missed, with an error in a change of 13% (15% among films), against a bar of 10% and 69% for predicting no change", "least_change_taken_as_resolved": "17%"}}}, "atoms_in_the_cell": {"Hf": 23, "N": 8, "O": 58, "Si": 7, "Zr": 5}, "density_g_per_cm3": 7.868, "youngs_modulus_gpa": 145.626, "mean_coordination": 5.886, "mean_bond_length_angstrom": 2.061, "formation_energy_ev_per_atom": -3.286, "static_dielectric_constant": 17.894, "refractive_index": 2.112, "tauc_gap_ev": 4.461, "bulk_modulus_gpa": 128.878, "shear_modulus_gpa": 55.512, "electronic_dielectric_constant": 4.306, "hse06_gap_between_levels_at_gamma_ev": 4.149, "failures": [], "structure_from_the_learned_potential": {"cubic_cell_side_angstrom": 10.716, "positions_angstrom": {"Hf": [[0.312, 4.742, 6.565], [6.884, 0.559, 1.774], [2.485, 5.636, 9.276], [6.719, 9.012, 3.939], [9.431, 8.265, 2.001], [1.995, 10.018, 9.277], [0.69, 1.263, 1.221], [3.78, 3.289, 0.39], [10.328, 10.344, 7.094], [3.762, 9.869, 5.633], [9.713, 7.807, 5.147], [10.028, 3.656, 9.5], [5.353, 0.348, 9.539], [1.905, 8.457, 3.214], [6.506, 5.557, 9.518], [3.64, 10.616, 1.733], [6.568, 3.884, 1.882], [9.546, 0.592, 3.799], [1.689, 7.639, 6.948], [4.865, 6.613, 1.442], [0.709, 5.178, 1.582], [4.477, 8.028, 9.28], [2.46, 2.239, 7.724]], "N": [[5.142, 0.691, 5.149], [6.352, 1.894, 8.671], [0.825, 6.067, 8.086], [6.907, 6.311, 5.658], [8.486, 7.193, 3.531], [6.887, 2.613, 5.872], [0.455, 0.253, 10.237], [4.288, 2.796, 6.812]], "O": [[3.408, 0.94, 8.945], [9.753, 4.449, 2.389], [3.091, 3.619, 9.218], [3.315, 7.683, 2.161], [5.543, 7.977, 0.212], [9.215, 4.505, 7.523], [0.528, 9.07, 5.831], [0.348, 3.109, 0.437], [3.32, 6.348, 7.406], [6.077, 2.168, 3.082], [7.737, 9.328, 2.191], [10.405, 5.582, 10.419], [1.766, 4.607, 3.217], [9.425, 0.419, 1.604], [8.876, 1.914, 9.545], [3.063, 10.055, 3.756], [3.519, 2.747, 4.107], [8.081, 9.081, 5.559], [1.639, 10.011, 1.804], [10.312, 9.263, 3.538], [7.193, 4.688, 3.658], [6.385, 4.385, 7.689], [3.735, 9.797, 10.514], [2.702, 1.754, 1.313], [0.493, 7.133, 2.195], [2.723, 0.966, 5.968], [7.912, 6.974, 9.085], [9.747, 4.103, 5.005], [8.025, 4.158, 9.794], [7.467, 0.31, 4.007], [9.259, 7.432, 7.071], [4.496, 5.958, 9.999], [0.55, 6.508, 5.451], [0.204, 2.098, 3.258], [2.428, 4.962, 0.524], [0.687, 3.265, 8.073], [9.601, 8.5, 0.006], [8.72, 9.825, 8.271], [5.448, 8.622, 5.635], [5.761, 3.61, 10.46], [3.92, 5.271, 4.727], [4.623, 4.46, 1.878], [9.84, 0.871, 5.682], [7.496, 2.355, 0.861], [2.496, 7.677, 9.666], [5.795, 9.456, 8.42], [8.532, 2.373, 3.538], [5.699, 6.98, 7.926], [1.145, 0.571, 7.808], [1.922, 3.826, 5.797], [5.41, 10.051, 2.604], [5.048, 1.2, 0.752], [0.529, 8.758, 8.383], [2.925, 7.908, 5.17], [6.755, 5.71, 0.966], [3.106, 9.161, 7.537], [5.857, 7.105, 3.284], [7.116, 10.626, 10.597]], "Si": [[7.309, 2.649, 9.921], [5.887, 2.824, 7.31], [6.483, 1.577, 4.579], [7.146, 6.268, 3.955], [2.767, 4.171, 4.405], [9.809, 3.351, 3.539], [3.969, 1.892, 5.415]], "Zr": [[9.962, 7.175, 9.094], [7.29, 8.233, 7.369], [4.697, 6.626, 5.926], [7.832, 4.422, 6.052], [9.167, 10.541, 10.172]]}}, "structure_relaxed_by_dft": {"cubic_cell_side_angstrom": 10.696, "positions_angstrom": {"Hf": [[0.305, 4.727, 6.546], [6.875, 0.561, 1.781], [2.426, 5.617, 9.301], [6.685, 8.992, 3.933], [9.407, 8.216, 1.985], [1.986, 10.01, 9.274], [0.698, 1.261, 1.231], [3.797, 3.26, 0.39], [10.302, 10.335, 7.07], [3.741, 9.865, 5.622], [9.69, 7.782, 5.121], [10.003, 3.631, 9.496], [5.338, 0.324, 9.532], [1.888, 8.446, 3.21], [6.491, 5.58, 9.518], [3.633, 10.58, 1.73], [6.589, 3.866, 1.889], [9.527, 0.555, 3.782], [1.676, 7.638, 6.917], [4.83, 6.575, 1.42], [0.711, 5.149, 1.587], [4.417, 7.985, 9.201], [2.451, 2.24, 7.718]], "N": [[5.15, 0.682, 5.14], [6.335, 1.885, 8.667], [0.832, 6.088, 8.023], [6.908, 6.322, 5.645], [8.48, 7.145, 3.501], [6.88, 2.609, 5.873], [0.447, 0.284, 10.203], [4.283, 2.803, 6.801]], "O": [[3.4, 0.943, 8.943], [9.704, 4.44, 2.372], [3.082, 3.607, 9.219], [3.328, 7.721, 2.145], [5.535, 7.9, 0.143], [9.208, 4.502, 7.528], [0.52, 9.067, 5.8], [0.355, 3.123, 0.464], [3.342, 6.412, 7.466], [6.06, 2.156, 3.068], [7.747, 9.32, 2.208], [10.479, 5.569, 10.366], [1.744, 4.588, 3.233], [9.409, 0.425, 1.59], [8.851, 1.91, 9.512], [3.051, 10.048, 3.743], [3.524, 2.744, 4.095], [8.073, 9.064, 5.533], [1.624, 10.009, 1.8], [10.295, 9.231, 3.514], [7.163, 4.665, 3.672], [6.38, 4.381, 7.69], [3.741, 9.763, 10.491], [2.696, 1.741, 1.305], [0.506, 7.111, 2.186], [2.729, 0.97, 5.957], [7.914, 6.965, 9.059], [9.713, 4.09, 4.992], [8.02, 4.172, 9.795], [7.457, 0.304, 3.997], [9.265, 7.424, 7.049], [4.455, 5.917, 9.956], [0.546, 6.486, 5.411], [0.184, 2.087, 3.259], [2.457, 4.958, 0.574], [0.703, 3.298, 8.085], [9.589, 8.48, 10.692], [8.701, 9.791, 8.259], [5.422, 8.617, 5.621], [5.773, 3.613, 10.444], [3.892, 5.273, 4.747], [4.637, 4.438, 1.874], [9.802, 0.879, 5.663], [7.5, 2.344, 0.854], [2.443, 7.66, 9.696], [5.776, 9.43, 8.387], [8.49, 2.354, 3.51], [5.717, 6.951, 7.907], [1.143, 0.583, 7.777], [1.919, 3.798, 5.804], [5.404, 10.018, 2.592], [5.034, 1.207, 0.753], [0.53, 8.762, 8.35], [2.914, 7.907, 5.157], [6.746, 5.709, 0.977], [3.103, 9.153, 7.547], [5.838, 7.08, 3.266], [7.093, 10.6, 10.583]], "Si": [[7.286, 2.661, 9.899], [5.877, 2.816, 7.309], [6.491, 1.58, 4.573], [7.129, 6.251, 3.941], [2.759, 4.156, 4.409], [9.765, 3.338, 3.525], [3.983, 1.892, 5.405]], "Zr": [[9.959, 7.177, 9.06], [7.283, 8.239, 7.367], [4.696, 6.621, 5.937], [7.814, 4.428, 6.057], [9.146, 10.522, 10.164]]}}, "run_times": ["melt and quench on the learned potential PET-MAD-S 1.6 (with VASP's single points, to correct its pressure), 6 runs (101 to 104 atoms): 4,909 to 7,482 s each on 4 vCPUs (AMD EPYC).", "r²SCAN+rVV10 relaxation in VASP, 6 runs (101 to 104 atoms): 464 to 1,218 s each on 16 vCPUs (AMD EPYC, Intel Xeon).", "r²SCAN response to a field in VASP, 4 runs (101 atoms): 1,253 to 2,222 s each on 16 vCPUs (AMD EPYC).", "r²SCAN+rVV10 force constants in VASP, 4 runs (101 atoms): 507 to 904 s each on 16 vCPUs (AMD EPYC, Intel Xeon).", "r²SCAN+rVV10 elastic constants in VASP, 6 runs (101 to 104 atoms): 800 to 1,381 s each on 16 vCPUs (AMD EPYC, Intel Xeon).", "HSE06 levels in VASP, 4 runs (101 atoms): 182 to 347 s each on 16 vCPUs (AMD EPYC).", "r²SCAN optical spectrum in VASP, 4 runs (101 atoms): 471 to 1,049 s each on 16 vCPUs (AMD EPYC, Intel Xeon)."]}